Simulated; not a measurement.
{"formula": "LiUO2(PO4)", "space_group": "P-1", "property": "band gap", "method": {"name": "HSE06, without phonons or spin–orbit coupling, but for the values that name the coupling", "program": "dft"}, "notes": ["The change that spin–orbit coupling makes to the gap is from HSE06 made self-consistent with it.", "Coordinates of k are in the reciprocal axes of the conventional cell."], "caution": "The crystal's structure or ground state is in some doubt; see the notes after the results.", "structure": {"cell": {"a": 5.019, "b": 9.908, "c": 10.949, "alpha": 64.56, "beta": 76.73, "gamma": 76.47}, "sites": [["Li", "2i", 0.0506, 0.3846, 0.2624], ["Li", "2i", 0.0593, 0.9089, 0.1991], ["U", "2i", 0.0052, 0.7228, 0.0163], ["U", "2i", 0.4898, 0.7931, 0.4809], ["P", "2i", 0.4241, 0.1084, 0.2358], ["P", "2i", 0.4402, 0.5864, 0.2786], ["O", "2i", 0.1566, 0.7674, 0.5836], ["O", "2i", 0.1741, 0.1861, 0.6186], ["O", "2i", 0.1996, 0.1077, 0.9721], ["O", "2i", 0.2172, 0.2458, 0.162], ["O", "2i", 0.2226, 0.556, 0.01], ["O", "2i", 0.2596, 0.4339, 0.7954], ["O", "2i", 0.2519, 0.7082, 0.176], ["O", "2i", 0.2849, 0.8813, 0.8486], ["O", "2i", 0.3301, 0.9591, 0.2658], ["O", "2i", 0.332, 0.4333, 0.3411], ["O", "2i", 0.4339, 0.0979, 0.3795], ["O", "2i", 0.4366, 0.64, 0.3906]], "relaxed_in": "r²SCAN", "starting_structure": "a calculated one from the Materials Project"}, "values": {"band_gap_eV": 4.33, "gap_type": "direct", "valence_top_at": "zone-boundary point k = (0.5, 0, 0.5)", "conduction_bottom_at": "zone-boundary point k = (0.5, 0, 0.5)", "least_direct_gap_eV": 4.33, "band_gap_with_spin_orbit_eV": 4.1, "least_direct_gap_with_spin_orbit_eV": 4.1}, "ground_state": {"method": "r²SCAN", "program": "dft", "energy_above_hull_meV_per_atom": 5, "band_gap_eV": 2.5, "band_gap_with_spin_orbit_eV": 2.26, "magnetic_order": "none"}, "notes_on_the_results": {"notes": ["A uranyl group also absorbs light from about 2.5 eV (Skrodzki et al., 2018, Sci. Rep. 8, 11629), by an excitation within the group, which a band gap leaves out.", "The remaining notes are on the crystal's structure and ground state.", "Started from a learned potential's guess instead, DFT relaxes the crystal into another form, with space group P-1 and 15.60 Å³ per atom, which is 5 meV per atom lower.", "The crystal lies 5 meV per atom above another structure of this formula, one built by analogy with a form of LiUAsO₆, in space group P-1 too but 13% larger in volume."]}, "run_times": {"this_property": ["HSE06 single point with band energies (36 atoms, 24 k-points, bands at 4 k-points): 6.2 min on 32 vCPUs (AMD EPYC).", "HSE06 single point (36 atoms, 12 k-points): 2.5 min on 16 vCPUs (AMD EPYC).", "HSE06+SOC single point (36 atoms, 12 k-points): 18 min on 32 vCPUs (AMD EPYC).", "Together these used 14 vCPU-hours."]}}